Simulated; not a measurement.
{"formula": "Sc3Os2Al", "space_group": "P4/mmm", "property": "Mössbauer parameters", "of": {"nucleus": "189Os"}, "method": {"name": "r²SCAN", "program": "dft", "known_error": "These runs use's own PAW data, which differ from the ground state's."}, "notes": ["The parameters are for atoms at rest. Velocities are for the γ ray of 36.2 keV. The coupling is eQVzz, for the ground level's tabulated quadrupole moment Q of +860 mb (Stone, IAEA, INDC(NDS)-0833, 2021).", "The isomer shift is against a source of ¹⁸⁹Ir, from the density at the nucleus by a straight line that is fitted to the measured shifts of 5 sites. So few sites, none of them in an alloy, make the known error itself unsure, and three of them are complex ions, which we calculated in salts of our own choice. We haven't compared this nucleus's calculated couplings with measured ones.", "Spin–orbit coupling is left out, which can move the gradients at and beside Os. In our tests it moved some heavy elements' by next to nothing, and Bi's in Bi₂Se₃ by over half."], "structure": {"cell": {"a": 3.287, "c": 9.69}, "sites": [["Sc", "1a", 0, 0, 0], ["Sc", "2g", 0, 0, 0.3137], ["Os", "2h", 0.5, 0.5, 0.1672], ["Al", "1d", 0.5, 0.5, 0.5]], "relaxed_in": "r²SCAN", "starting_structure": "a calculated one, made by putting other elements into a structure from the Materials Project or the Crystallography Open Database and relaxing it with the learned potential PET-OMat"}, "values": {"sites": {"Os": {"isomer_shift_mm_per_s": -0.97, "quadrupole_coupling_mm_per_s": 1.65, "Vzz_1e21_V_per_m2": 2.32, "asymmetry": 0, "Vzz_axis": "along c"}}}, "ground_state": {"method": "r²SCAN", "program": "dft", "energy_above_hull_meV_per_atom": 30, "magnetic_order": "none"}, "notes_on_the_results": {"notes": ["By Löwdin's projections in the DFT code, Os's d orbitals hold 7.23 electrons, and dxy + dx²−y² − (dxz + dyz)/2 − dz² is +0.01, with z along the axis of Vzz. These counts move charge from anions to cations, so they compare only between sites with like neighbours, and to about 0.03 electron. A positive imbalance makes Vzz more positive, but uneven p orbitals, which aren't counted, often outweigh it."]}, "run_times": {"this_property": ["r²SCAN single point with electric field gradients (6 atoms, 3,888 k-points): 78 s on 4 vCPUs (Intel Xeon).", "r²SCAN single point with electric field gradients on a coarser k-mesh as a check (6 atoms, 1,800 k-points): 19 s on 4 vCPUs (Intel Xeon).", "r²SCAN single point (6 atoms, 864 k-points): 5 s on 4 vCPUs (AMD EPYC).", "Together these used 6.8 vCPU-minutes."]}}